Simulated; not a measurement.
{"formula": "LaS", "space_group": "P6_3/mmc", "property": "Bader charges", "method": {"name": "r²SCAN+rVV10, with Bader's analysis of the density", "program": "our DFT code", "known_error": "In our tests on over 100 crystals, our DFT code's and VASP's mean charges of an element differed by 0.01 e in the median, and by about 0.3 e at most, in perchlorates, where our DFT code's match a calculation with all the electrons."}, "notes": ["A Bader charge is not an oxidation state: in a salt it's usually smaller, and in an alloy it also counts how the atoms share the space.", "Our own script averages the atoms' charges, and gives any maximum of the density on a bond between two like atoms of a non-metal or metalloid to those atoms.", "Electrons between the atoms, as in an electride, count as an atom's unless the density has a maximum there."], "caution": "The crystal's structure or ground state is in some doubt; see the notes after the results.", "structure": {"cell": {"a": 4.067, "c": 7.147}, "sites": [["La", "2c", "1/3", "2/3", 0.25], ["S", "2a", 0, 0, 0]], "relaxed_in": "r²SCAN+rVV10", "starting_structure": "a calculated one from the Open Quantum Materials Database"}, "values": {"mean_charges_e": {"La": 1.48, "S": -1.48}, "mean_basin_volumes_Å3": {"La": 24.3, "S": 26.9}}, "ground_state": {"method": "r²SCAN+rVV10", "program": "our DFT code", "energy_above_hull_meV_per_atom": 65, "magnetic_order": "antiferromagnetic"}, "notes_on_the_results": {"notes": ["The remaining notes are on the crystal's structure and ground state.", "The crystal lies 65 meV per atom above another structure of this formula, a measured one (COD 1539531) in space group Fm-3m.", "Only some starts reach its moments, and DFT often gives such a metal moments that the real one lacks, so this one's may not be real."]}, "run_times": {"this_property": ["Our DFT code, r²SCAN+rVV10 single point with Bader charges, 2 runs (4 atoms, 2,560 k-points, spin-polarised): 37 to 50 s each on 16 vCPUs (Intel Xeon)."]}}